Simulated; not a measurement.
{"formula": "La2Ru3Al", "space_group": "P6_3/mmc", "property": "magnetic ground state among collinear orders", "method": {"name": "r²SCAN", "program": "dft", "known_error": "On metals with no moment on V to Ni or in an f shell in our tests, it told rightly whether a magnet has a net moment or is an antiferromagnet in 4 of 7, gave moments to 7 of 18 that have no magnetic order, and made weak magnets' moments several times too large. Its competing phases and elements may have used any of our builds. Put on one zero, their energies agreed within 0.13 meV per atom in nine of ten, but about one magnetic run in fifty ended in another state."}, "notes": ["The moments are spins alone, and a site's is that within a sphere whose radius is about 0.4 of its atom's shortest bond.", "r²SCAN can give a metal moments that are too large, or that the real one lacks, and can choose the wrong order."], "caution": "Some of these results are doubtful; see the notes after them.", "values": {"magnetic_order": "ferromagnetic", "kind_of_order_is_decided_in_this_method": false, "net_moment_μB_per_formula_unit": 2.0, "magnetisation_T": 0.2, "site_moments_μB": {"La": -0.09, "Ru": 0.79, "Al": -0.03}, "spin_polarisation_at_fermi_level_percent": -12, "list_of_orders": [{"order": "parallel spins", "energy_meV_per_magnetic_atom": 0}, {"order": "spins opposed in none of the Ru–Ru pairs at 2.79 Å and half at 4.61 Å", "energy_meV_per_magnetic_atom": 2.5}, {"order": "spins opposed in none of the Ru–Ru pairs at 2.79 Å and all at 4.61 Å", "energy_meV_per_magnetic_atom": 11.4}, {"order": "spins opposed in 2/3 of the Ru–Ru pairs at 2.79 Å and 1/3 at 4.61 Å (0.5 μB on Ru)", "energy_meV_per_magnetic_atom": 46}]}, "structure": {"cell": {"a": 5.557, "c": 8.646}, "sites": [["La", "4f", "1/3", "2/3", 0.0703], ["Ru", "6h", 0.8326, 0.6652, 0.25], ["Al", "2a", 0, 0, 0]], "relaxed_in": "r²SCAN", "starting_structure": "a calculated one from the Open Quantum Materials Database"}, "ground_state": {"method": "r²SCAN", "program": "dft", "energy_above_hull_meV_per_atom": 93}, "notes_on_the_results": {"notes": ["By their coarse meshes of k-points, the list's energies can be several meV off.", "The polarisation is averaged over about 0.1 eV, and is negative since it favours the minority spin.", "The magnetic order is undecided, since the lowest states are too close to rank with confidence. One of them has opposed spins and no net moment, and the values are for another.", "This is the lowest state found from 15 collinear starts. The list's distances and energies, per Ru, are from rougher runs with fewer k-points, on the structure relaxed from parallel spins. With the full k-points, and relaxed only where that promised a gain, the best other state lies 0.9 meV per Ru higher. The list leaves out further states, from +49 up.", "The ground state leaves out spin–orbit coupling, which is strong on Ru, and can change or remove the moments, and with them the order and any gap."]}}